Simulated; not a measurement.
{"formula": "YCoPd2Ga4", "space_group": "R-3m", "property": "magnetocrystalline anisotropy and orbital moments", "method": {"name": "r²SCAN with spin–orbit coupling, in the projected form, by second variation, summed by tetrahedra", "program": "dft", "known_error": "On 20 ferromagnetic metals in our tests, given their measured structures and orders, it had the measured easy direction for 16 and the anisotropy constant within a factor of two for 10, but another order can reverse its sign. r²SCAN has no unique form for spins that can tilt. On 60 random magnets with small cells, in the DFT code but with smearing, older PAW data and coarser k-meshes, the spin–orbit part in its multicollinear form, which we trust less, differed from the projected form's by a median of 21%, and had the other sign for 6. In the projected form, second variation came within 10% of self-consistent runs for 56 of the 58 of those that had both."}, "notes": ["The anisotropy is for 0 K, and includes the dipolar energy. We haven't tested the orbital moments against measurements.", "The remaining notes are on the crystal's structure and ground state.", "r²SCAN puts the magnetic metals Cr, Fe and Co too low in energy beside many of their compounds, so one that has been made can seem unstable, most of all where that element is among its competing phases.", "r²SCAN can give a metal moments that are too large, or that the real one lacks, and can choose the wrong order."], "caution": "Some of these results are doubtful; see the notes after them.", "values": {"anisotropy_constant_MJ_per_m3": 0.016, "anisotropy_energy_meV_per_magnetic_atom": 0.013, "easy_axis": "a", "hard_axis": "[0.50 1 −0.24]", "direction_is_clear_of_the_k_point_error": false, "orbital_moments_μB": {"spins along a": {"Co": 0.066}, "spins along [0.50 1 0.08]": {"Co": 0.063}}}, "structure": {"cell": {"a": 4.206, "c": 25.668}, "sites": [["Y", "3a", 0, 0, 0], ["Co", "3b", 0, 0, 0.5], ["Pd", "6c", 0, 0, 0.2372], ["Ga", "6c", 0, 0, 0.1341], ["Ga", "6c", 0, 0, 0.4013]], "relaxed_in": "r²SCAN", "starting_structure": "a calculated one from the Alexandria database"}, "ground_state": {"method": "r²SCAN", "program": "dft", "energy_above_hull_meV_per_atom": 77, "magnetic_order": "antiferromagnetic"}, "notes_on_the_results": {"notes": ["In the calculated order, spins are opposed in 2/3 of the Co–Co pairs at 4.21 Å. The real crystal's pattern can be another.", "Spin–orbit coupling is added to the collinear state by second variation. In r²SCAN the spin moments within atomic spheres are Co ±1.52 μB.", "The easiest direction comes out as a. Spins along [0.50 1 0.08] cost 0.0133 meV per magnetic atom more, and along [0.50 1 −0.24], the hardest, 0.1837. The barrier between the first two is K = 0.0163 MJ/m³, to within about 0.0156 from the k-points and how they are summed. K is too near its error, so which direction is easier isn't settled. The order has less symmetry than the crystal, and this is for the domain whose spins are reversed by the shortest step along [110] and kept by that along a.", "In meV per magnetic atom, the energy along [0.50 1 0.08] less that along a is made of +0.0079 from spin–orbit coupling in second variation with smearing, −0.0010 from removing the smearing and +0.0063 from the dipolar fields between the atoms (without a sample's shape). Half the change in each element's spin–orbit energy is Y −0.0021, Co −0.0154, Pd +0.0220, Ga +0.0077. That splits what two elements cause together equally between them, and would add up to the first part if second order were exact.", "Orbital moments are means over a site's atoms, projected on orthogonalised (Löwdin) atomic orbitals, in second variation, and positive where parallel to the atom's spin.", "The elements' parts nearly cancel, so second variation may be far off a self-consistent result.", "The dipolar part is summed over the spin density of the run without spin–orbit coupling. It leaves out each atom's field on itself, taking an atom to be all the points that lie nearest to it. With touching spheres as the atoms, it would be +0.0066 meV per magnetic atom, in place of +0.0063.", "In its projected form, r²SCAN sees the spin density only along the direction that is being tested, so a tilt of the spins away from that direction has no exchange field.", "The finest k-mesh has 1,296 points. The directions' energies are summed on it by tetrahedra, which have no smearing but converge more slowly with the k-mesh. The density, the spin and orbital moments and the elements' shares have a Gaussian smearing of 0.1 eV. The PAW data and the cutoff, of 561 eV, are the defaults of the DFT code.", "The remaining notes are on the crystal's structure and ground state.", "In its magnetic order, a distortion strains the crystal by up to 0.5%, which is averaged out in the structure that is given."]}, "run_times": {"this_property": ["r²SCAN single point (16 atoms, 162 k-points, spin-polarised): 81 s on 8 vCPUs (Intel Xeon).", "NumPy and SciPy, dipolar sum over the spin density: 13 s on 8 vCPUs (Intel Xeon).", "r²SCAN single point with force-theorem magnetic anisotropy, continued from the converged state (16 atoms, 162 k-points, 1,296-point k-mesh for the non-self-consistent bands, spin-polarised): 13 min on 8 vCPUs (Intel Xeon).", "Together these used 2.0 vCPU-hours."]}}